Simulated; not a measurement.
{"step": "CH2CC* → CHCC* + H*", "face": "θ-CuAl₂(101)", "about": "Part of a network of reactions for the thermal atomic layer deposition of CuAl2 on itself. The slab was cut from the crystal at rev-vdW-DF2's lattice (a = 6.044, c = 4.870 Å), and is 6.3 Å thick, with its lowest 42% of atoms held and Al and Cu outermost. In rev-vdW-DF2 its surface energy is 20% above that of the lowest face that was tried, (001), at chemical potentials midway between those of the film's equilibria with its two neighbouring solids. In rev-vdW-DF2's tests of this slab with Cl, CO and an adatom, a finer k-mesh than the energies' moved an energy of adsorption by up to 0.03 eV (2.5%), a wider cell (where the site was the same) by 0.01 eV (1.1%), and more held layers by 0.11 eV (10.4%), where the percentages are of those energies' mean size. By rev-vdW-DF2's static energies this ending would take up more Al even at the film's Al-poor limit, so a lone fragment here binds to a face that would probably be partly covered. The film is taken to be this form of the crystal, though it may grow in another, or be amorphous.", "method": "Plane-wave PAW DFT in our DFT code. rev-vdW-DF2 made the structures and vibrations, from starts that learned potentials proposed, and r²SCAN+rVV10, optB88-vdW and RPBE are single points on those structures. optB88-vdW is close kin to rev-vdW-DF2, so their agreement shows little, and RPBE has no dispersion, so it binds large fragments too weakly. A star marks what is adsorbed. Each fragment is alone in its cell on a clean face, where a film that grows is crowded and rough. Energies are electronic, with no zero-point energy unless they say so. The slab is Al48Cu24, with its lowest 30 atoms held, in a cell of 1.41 nm² by 22.5 Å, with a dipole correction. Its k-mesh is 2×2 shifted for structures and 3×3 shifted for energies, which are extrapolated from a Gaussian smearing of 0.2 eV. Each energy had a search for lower electronic states. rev-vdW-DF2's also tested for a magnet, and the other methods have spin only where it found one. Wavenumbers are with the slab held still, so by the reduced mass the stretch of a bond to one of its atoms is too low, by up to about half where that atom is much the lighter. Reactants and products are each at their lowest found, and apart, from runs that aren't among those timed here. Atoms count as bonded within 1.22 times the sum of their covalent radii plus 0.1 Å, and hollows of different stacking aren't told apart.", "search": "The learned potential PET-MAD began 18 scans and 40 guesses with the bonds half made, and refined the lowest, which it also tried at 24 other places. Another learned potential climbed from 32 copies of the lowest tops. A second search began from a low pose of CH2CC* that DFT had relaxed, and DFT also tried pulling that apart. DFT tried 3 of the lowest paths, and a lower one may exist. Moves between sites and conformers are taken to be faster than the step. One calculator jumped between all these structures, which is the likely cause of any warning on its trajectory's energy.", "known_errors": ["Against 15 barriers of small molecules on Ru, Rh, Ir and NiAl, derived from measurements (three are those of functionals that match molecular beams, one of them RPBE), the mean absolute error was 0.41 eV (46% of the mean size) in rev-vdW-DF2, 0.50 (55%) in r²SCAN+rVV10, 0.35 (39%) in optB88-vdW and 0.16 (18%) in RPBE. On average rev-vdW-DF2 put the 7 from the gas 0.56 eV (77%) too low, the 5 splittings on the surface 0.29 eV (31%) too low and the 3 recombinations 0.28 eV (22%) too high. In rev-vdW-DF2, 29 differences between them of over 0.2 eV (0.87 on average) were 58% off, and 86% had the right sign. So rev-vdW-DF2 missed our pass mark (0.2 eV and 25%, with differences under 50% off and 85% right in sign). RPBE met it. Trends between faces are barely tested. No measured case had a halogen, a precursor or a large ligand, or was on Mo or a silicide.", "A random 162 steps were searched again on PET-MAD alone, about three times as hard and from another seed. In rev-vdW-DF2 its top was over 0.1 eV lower (about 14% of a typical barrier) in 24, and that much higher in 11. Only 10 of the lower ones were converged saddles that lead to the products, and those were at most 0.5 eV lower.", "As a test of the program alone, VASP made r²SCAN+rVV10 single points on the same structures for 1099 steps of smaller fragments without spin. Its barriers differed from our DFT code's by a mean 0.004 eV (0.6% of their mean size), and by at most 0.03."], "outcome": "The top is a saddle that was converged on DFT's forces, with a negative curvature along its mode. DFT relaxations from its two sides gave the structures before and after it. Those could stop at 0.05 eV/Å, so either may be a shelf and no true minimum.", "top_above_the_reactants_eV": {"rev-vdW-DF2": 1.46, "r²SCAN+rVV10": 1.39, "optB88-vdW": 1.51, "RPBE": 1.35, "range": "0.16 eV, 11% of their mean size (0.12 eV without RPBE)"}, "reaction_energy_eV": {"rev-vdW-DF2": 0.39, "r²SCAN+rVV10": 0.22, "optB88-vdW": 0.38, "RPBE": 0.4, "range": "0.18 eV, 52% of their mean size (0.17 eV without RPBE)", "signs": "agree"}, "rates": {"about": "By transition-state theory, at kT/h over the highest in free energy of the top and the two sides, with no tunnelling, diffusion or count of equivalent paths. Where two fragments meet, a constant is per site, and is to be multiplied by both coverages. The adsorbate's atoms vibrate harmonically on a rigid slab, with imaginary modes and those under 50 cm⁻¹ raised to that, which understates the entropy of what is loosely bound.", "°C": [200, 300, 400], "forward": {"rev-vdW-DF2_zero_point_change_to_the_top_eV": -0.22, "rev-vdW-DF2_prefactor_over_the_top_at_300_°C_per_s": "1.3e+13", "log10_rate_constant_per_s": {"rev-vdW-DF2": [-0.3, 2.2, 3.9], "r²SCAN+rVV10": [0.5, 2.8, 4.4], "optB88-vdW": [-0.8, 1.7, 3.5], "RPBE": [0.9, 3.1, 4.7], "range": [1.7, 1.4, 1.2], "range_without_RPBE": [1.3, 1.1, 0.9]}}, "backward": {"rev-vdW-DF2_zero_point_change_to_the_top_eV": -0.07, "rev-vdW-DF2_prefactor_over_the_top_at_300_°C_per_s": "9.0e+12", "log10_rate_constant_per_s": {"rev-vdW-DF2": [2.2, 4.1, 5.5], "r²SCAN+rVV10": [1.2, 3.3, 4.8], "optB88-vdW": [1.6, 3.6, 5.0], "RPBE": [3.5, 5.2, 6.4], "range": [2.3, 1.9, 1.6], "range_without_RPBE": [1.0, 0.8, 0.7]}}}, "in_rev-vdW-DF2": {"apart": {"CH2CC*": "C to 3 Al; C to 1 Al and 1 Cu; C to 1 Cu", "CHCC*": "C to 3 Al; C to 1 Al; C to 1 Al and 1 Cu", "H*": "H to 1 Al and 1 Cu"}, "along_the_path": {"before": {"eV_against_the_top_on_the_structures_mesh": -1.12, "parting_C3–H4_Å": 1.1, "bonded": "C to 2 Al and 1 Cu; C to 1 Cu; C to 1 Al"}, "top": {"eV_against_the_top_on_the_structures_mesh": 0.0, "parting_C3–H4_Å": 1.73, "bonded": "C to 2 Al and 1 Cu; C to 1 Al (×2); H to 1 Cu"}, "after": {"eV_against_the_top_on_the_structures_mesh": -0.44, "parting_C3–H4_Å": 3.06, "bonded": "C to 2 Al and 1 Cu; C to 1 Cu; C to 1 Al; H to 1 Al and 1 Cu"}}, "at_the_top": {"bonds_to_the_slab_Å": {"C1–Al(s)": [2.01, 2.16], "C1–Cu(s)": [2.13], "C2–Al(s)": [2.48], "C3–Al(s)": [2.02], "H4–Cu(s)": [1.71]}, "own_bonds_Å": {"C1–C2": 1.3, "C2–C3": 1.36, "C3–H5": 1.09}, "bader_charge_e": -2.03, "bader_charges_e": {"C1": -1.02, "C2": -0.38, "C3": -0.6, "H4": -0.11, "H5": 0.08}, "work_function_eV": {"clean": 4.6, "with_it": 4.49}, "d_band_centre_of_the_bonded_atoms_when_clean_eV": -3.3, "largest_move_of_a_slab_atom_Å": 0.78, "wavenumbers_cm-1": "780i 232 244 306 361 370 459 517 583 678 810 1004 1136 1741 3051", "structure_Å": "C1 0.00 0.00 0.76; C2 -0.66 0.96 1.33; C3 -1.19 2.21 1.50; H4 0.08 3.09 0.72; H5 -1.19 2.69 2.48; Al(s) 0.55 1.40 -0.79; Cu(s) -1.76 -0.26 -0.42; Al(s) 0.20 -1.85 0.01; Al(s) -2.51 2.62 0.03; Cu(s) 1.36 3.71 -0.22"}}, "notes_on_the_results": {"doubts": ["CHCC* moves an atom of the slab by 0.82 Å, so it doesn't simply lie on the face as that was cut.", "The top moves an atom of the slab by 0.78 Å, so it doesn't simply lie on the face as that was cut."]}, "run_times": ["a search for a fragment's poses with the learned potential PET-MAD (77 atoms): 301 s on 16 vCPUs (AMD EPYC).", "a search for a step's saddles with the learned potential PET-MAD, 2 runs (77 atoms): 351 to 543 s each on 16 vCPUs (AMD EPYC, Intel Xeon).", "rev-vdW-DF2 search for a saddle and its ends in our DFT code, with the learned potential PET-MAD choosing the steps, 3 runs (77 atoms): 589 to 2,976 s each on 16 vCPUs (AMD EPYC, Intel Xeon).", "rev-vdW-DF2 relaxation of a slab in our DFT code (72 atoms): 53 s on 16 vCPUs (Intel Xeon).", "rev-vdW-DF2 single point on a slab in our DFT code, with a search for lower electronic states, 3 runs (72 to 77 atoms): 18 to 276 s each on 16 vCPUs (AMD EPYC, Intel Xeon).", "r²SCAN+rVV10 single point on a slab in our DFT code, with a search for lower electronic states, 2 runs (72 to 77 atoms): 152 to 305 s each on 16 vCPUs (Intel Xeon).", "optB88-vdW single point on a slab in our DFT code, with a search for lower electronic states, 2 runs (72 to 77 atoms): 28 to 135 s each on 16 vCPUs (AMD EPYC, Intel Xeon).", "RPBE single point on a slab in our DFT code, with a search for lower electronic states, 2 runs (72 to 77 atoms): 21 to 39 s each on 16 vCPUs (AMD EPYC).", "searches for saddles and their ends with a learned potential, and not DFT (77 atoms): 19 s on one shared H100.", "rev-vdW-DF2 force constants of an adsorbate by finite differences in our DFT code (77 atoms): 345 s on 16 vCPUs (AMD EPYC)."]}